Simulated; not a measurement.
{"material": "amorphous Pr₀.₇Ba₀.₃O₀.₈₂N₀.₃₅ on GaN", "family": "amorphous insulators on GaN and silicon carbide", "design": {"channel": "GaN", "host": "Pr", "guest": "Ba", "share": 0.3, "nitrogen": 0.3}, "what": "one periodic stack of amorphous Pr₀.₇Ba₀.₃O₀.₈₂N₀.₃₅ and GaN(0001), with two interfaces", "formula": "Ba14Ga120Pr33H18N139O44", "method": "Quenched from the melt with the learned potential PET-MAD, and partly relaxed in r²SCAN (our DFT code) with the channel's inner planes held. The barriers use this stack's line-up, HSE06 edges for the channel, and dielectric-dependent PBE0 edges for the vibrating glass. The channel is two mirrored halves, whose backs are capped with hydrogen and face each other across a gap.", "check_against_measurements": {"summary": "Barriers for holes were compared with 18 photoemission values from three groups, mostly of simple oxides on GaN. A change of insulator within one group's values was 0.63 eV off, against 1.03 eV for predicting no change, but among the metal oxides alone it was hardly better than predicting no change. Barriers for electrons failed the same check (1.6 eV off, no better than no change), and oxynitrides, the interface's own dipole and the other properties are unchecked.", "properties": {"barrier for holes": {"bar": "missed, with an error in a change of 0.63 eV, where 0.5 was allowed and predicting no change gives 1.03", "least_change_taken_as_resolved": "0.65 eV"}}, "failed": {"barrier for electrons": "an error in a change of 1.63 eV, against a bar of 0.50 and 1.60 for predicting no change"}}, "known_limit": "Against 12 measured cases on GaN and SiC, ten of this method's conduction edges were within about 0.8 eV, as often high as low. MgO's was about 3 eV too low, and that of an oxide of Al and Ti 1.5 eV too high. So a change in the barrier for electrons between insulators was no better than predicting none. Where our DFT code holds a lanthanide's 4f shell in the core, it uses pslibrary's PAW files with an added f projector. That projector was set by agreement with VASP, so a repeat in VASP isn't wholly independent.", "caveats": ["The learned potential treated Pr as La. DFT has Pr with its 4f shell in the core, so the edges leave out any 4f levels.", "By our own rule, a cell is partly crystallised if its cations' strongest Bragg peak is over half a perfect crystal's. Glassy ones have 0.15 to 0.4 of it, and some lie between.", "The hybrid's gaps of these glasses can miss those of real films by about 2 eV either way. Silica's is 9.9 eV against a measured 8.9 (Afanas'ev and Stesmans, 2000), and MgO's barriers on GaN are 2.3 eV for holes and 0.1 for electrons, against a measured 1.2 and 2.8 (Supardan and colleagues, 2019)."], "quench_ps": 13.8, "partly_crystallised": false, "strongest_bragg_peak_of_the_cations": 0.494, "barriers_ev": {"electrons": -0.198, "holes": -0.458}, "r2scan_gap_at_one_k_point_ev": 0.048, "largest_force_left_ev_angstrom": 0.422, "structure_from_learned_potential": {"lattice_angstrom": [[9.567, 5.524, 0.0], [-9.567, 5.524, 0.0], [0.0, 0.0, 52.754]], "sites_fractional": [["Ga", 0.0147, 0.4979, 0.5344], ["Ga", 0.1695, 0.8417, 0.5349], ["Ga", 0.9978, 0.9991, 0.5328], ["Ga", 0.1848, 0.3338, 0.528], ["Ga", 0.3311, 0.6704, 0.523], ["Ga", 0.3336, 0.1868, 0.5312], ["Ga", 0.4786, 0.4811, 0.5295], ["Ga", 0.6635, 0.8259, 0.5227], ["Ga", 0.5075, 0.9998, 0.5338], ["Ga", 0.6605, 0.3307, 0.5329], ["Ga", 0.8276, 0.6609, 0.5356], ["Ga", 0.8367, 0.1731, 0.5328], ["N", 0.1654, 0.6733, 0.5203], ["N", 0.3395, 0.0107, 0.523], ["N", 0.159, 0.1564, 0.5174], ["N", 0.3335, 0.5077, 0.5161], ["N", 0.5, 0.835, 0.518], ["N", 0.5042, 0.3344, 0.5169], ["N", 0.6576, 0.6541, 0.5207], ["N", 0.8298, 0.9991, 0.5202], ["N", 0.6692, 0.1679, 0.5207], ["N", 0.8395, 0.4981, 0.5234], ["N", 0.995, 0.8293, 0.5222], ["N", 0.009, 0.331, 0.5202], ["Ga", 0.1627, 0.6672, 0.4819], ["Ga", 0.3341, 0.0018, 0.4838], ["Ga", 0.1658, 0.1643, 0.4811], ["Ga", 0.3335, 0.4995, 0.4796], ["Ga", 0.4998, 0.8358, 0.48], ["Ga", 0.5009, 0.3322, 0.481], ["Ga", 0.6666, 0.662, 0.4817], ["Ga", 0.8367, 0.0037, 0.4818], ["Ga", 0.6669, 0.1673, 0.4831], ["Ga", 0.8339, 0.4993, 0.4841], ["Ga", 0.9993, 0.8327, 0.4838], ["Ga", 0.0005, 0.3332, 0.4826], ["N", 0.0, 0.5, 0.4705], ["N", 0.1667, 0.8333, 0.4705], ["N", 0.0, 0.0, 0.4705], ["N", 0.1667, 0.3333, 0.4705], ["N", 0.3333, 0.6667, 0.4705], ["N", 0.3333, 0.1667, 0.4705], ["N", 0.5, 0.5, 0.4705], ["N", 0.6667, 0.8333, 0.4705], ["N", 0.5, 0.0, 0.4705], ["N", 0.6667, 0.3333, 0.4705], ["N", 0.8333, 0.6667, 0.4705], ["N", 0.8333, 0.1667, 0.4705], ["Ga", 0.0, 0.5, 0.4334], ["Ga", 0.1667, 0.8333, 0.4334], ["Ga", 0.0, 0.0, 0.4334], ["Ga", 0.1667, 0.3333, 0.4334], ["Ga", 0.3333, 0.6667, 0.4334], ["Ga", 0.3333, 0.1667, 0.4334], ["Ga", 0.5, 0.5, 0.4334], ["Ga", 0.6667, 0.8333, 0.4334], ["Ga", 0.5, 0.0, 0.4334], ["Ga", 0.6667, 0.3333, 0.4334], ["Ga", 0.8333, 0.6667, 0.4334], ["Ga", 0.8333, 0.1667, 0.4334], ["N", 0.1667, 0.6667, 0.4213], ["N", 0.3333, 1.0, 0.4213], ["N", 0.1667, 0.1667, 0.4213], ["N", 0.3333, 0.5, 0.4213], ["N", 0.5, 0.8333, 0.4213], ["N", 0.5, 0.3333, 0.4213], ["N", 0.6667, 0.6667, 0.4213], ["N", 0.8333, 1.0, 0.4213], ["N", 0.6667, 0.1667, 0.4213], ["N", 0.8333, 0.5, 0.4213], ["N", 0.0, 0.8333, 0.4213], ["N", 1.0, 0.3333, 0.4213], ["Ga", 0.1667, 0.6667, 0.3842], ["Ga", 0.3333, 1.0, 0.3842], ["Ga", 0.1667, 0.1667, 0.3842], ["Ga", 0.3333, 0.5, 0.3842], ["Ga", 0.5, 0.8333, 0.3842], ["Ga", 0.5, 0.3333, 0.3842], ["Ga", 0.6667, 0.6667, 0.3842], ["Ga", 0.8333, 1.0, 0.3842], ["Ga", 0.6667, 0.1667, 0.3842], ["Ga", 0.8333, 0.5, 0.3842], ["Ga", 0.0, 0.8333, 0.3842], ["Ga", 1.0, 0.3333, 0.3842], ["N", 0.0, 0.5, 0.372], ["N", 0.1667, 0.8333, 0.372], ["N", 0.0, 0.0, 0.372], ["N", 0.1667, 0.3333, 0.372], ["N", 0.3333, 0.6667, 0.372], ["N", 0.3333, 0.1667, 0.372], ["N", 0.5, 0.5, 0.372], ["N", 0.6667, 0.8333, 0.372], ["N", 0.5, 0.0, 0.372], ["N", 0.6667, 0.3333, 0.372], ["N", 0.8333, 0.6667, 0.372], ["N", 0.8333, 0.1667, 0.372], ["Ga", 0.0, 0.5, 0.3349], ["Ga", 0.1667, 0.8333, 0.3349], ["Ga", 0.0, 0.0, 0.3349], ["Ga", 0.1667, 0.3333, 0.3349], ["Ga", 0.3333, 0.6667, 0.3349], ["Ga", 0.3333, 0.1667, 0.3349], ["Ga", 0.5, 0.5, 0.3349], ["Ga", 0.6667, 0.8333, 0.3349], ["Ga", 0.5, 0.0, 0.3349], ["Ga", 0.6667, 0.3333, 0.3349], ["Ga", 0.8333, 0.6667, 0.3349], ["Ga", 0.8333, 0.1667, 0.3349], ["N", 0.1667, 0.6667, 0.3228], ["N", 0.3333, 1.0, 0.3228], ["N", 0.1667, 0.1667, 0.3228], ["N", 0.3333, 0.5, 0.3228], ["N", 0.5, 0.8333, 0.3228], ["N", 0.5, 0.3333, 0.3228], ["N", 0.6667, 0.6667, 0.3228], ["N", 0.8333, 1.0, 0.3228], ["N", 0.6667, 0.1667, 0.3228], ["N", 0.8333, 0.5, 0.3228], ["N", 0.0, 0.8333, 0.3228], ["N", 1.0, 0.3333, 0.3228], ["H", 0.3333, 1.0, 0.3035], ["H", 0.1667, 0.1667, 0.3035], ["H", 0.3333, 0.5, 0.3035], ["H", 0.5, 0.8333, 0.3035], ["H", 0.6667, 0.6667, 0.3035], ["H", 0.6667, 0.1667, 0.3035], ["H", 0.8333, 0.5, 0.3035], ["H", 0.0, 0.8333, 0.3035], ["H", 1.0, 0.3333, 0.3035], ["Ga", 0.9752, 0.4823, 0.0006], ["Ga", 0.163, 0.8228, 0.0002], ["Ga", 0.0069, 0.0054, 0.0095], ["Ga", 0.1577, 0.3351, 0.9992], ["Ga", 0.3387, 0.6663, 0.998], ["Ga", 0.3343, 0.1775, 0.9962], ["Ga", 0.5163, 0.5076, 0.0001], ["Ga", 0.6829, 0.8621, 0.9997], ["Ga", 0.4981, 0.0059, 0.9958], ["Ga", 0.6883, 0.3429, 0.999], ["Ga", 0.8341, 0.6728, 0.0093], ["Ga", 0.8279, 0.1492, 0.9992], ["N", 0.1614, 0.6527, 0.0104], ["N", 0.328, 0.0008, 0.0098], ["N", 0.171, 0.1758, 0.0126], ["N", 0.3382, 0.4978, 0.0099], ["N", 0.5015, 0.8382, 0.0102], ["N", 0.5111, 0.3358, 0.0102], ["N", 0.671, 0.6833, 0.0119], ["N", 0.8422, 0.003, 0.0168], ["N", 0.6679, 0.1666, 0.0109], ["N", 0.8315, 0.5075, 0.0162], ["N", 0.0051, 0.8363, 0.0135], ["N", 0.9896, 0.3239, 0.0123], ["Ga", 0.1662, 0.6639, 0.0486], ["Ga", 0.3341, 0.0012, 0.0478], ["Ga", 0.1711, 0.1713, 0.0502], ["Ga", 0.3336, 0.4999, 0.0484], ["Ga", 0.4995, 0.8346, 0.0483], ["Ga", 0.5018, 0.3327, 0.0483], ["Ga", 0.6642, 0.6687, 0.0503], ["Ga", 0.8321, 0.0005, 0.0523], ["Ga", 0.6663, 0.1661, 0.0485], ["Ga", 0.8328, 0.498, 0.052], ["Ga", 0.0028, 0.8339, 0.0518], ["Ga", 0.9984, 0.331, 0.0493], ["N", 0.0, 0.5, 0.0614], ["N", 0.1667, 0.8333, 0.0614], ["N", 0.0, 0.0, 0.0614], ["N", 0.1667, 0.3333, 0.0614], ["N", 0.3333, 0.6667, 0.0614], ["N", 0.3333, 0.1667, 0.0614], ["N", 0.5, 0.5, 0.0614], ["N", 0.6667, 0.8333, 0.0614], ["N", 0.5, 0.0, 0.0614], ["N", 0.6667, 0.3333, 0.0614], ["N", 0.8333, 0.6667, 0.0614], ["N", 0.8333, 0.1667, 0.0614], ["Ga", 0.0, 0.5, 0.0985], ["Ga", 0.1667, 0.8333, 0.0985], ["Ga", 0.0, 0.0, 0.0985], ["Ga", 0.1667, 0.3333, 0.0985], ["Ga", 0.3333, 0.6667, 0.0985], ["Ga", 0.3333, 0.1667, 0.0985], ["Ga", 0.5, 0.5, 0.0985], ["Ga", 0.6667, 0.8333, 0.0985], ["Ga", 0.5, 0.0, 0.0985], ["Ga", 0.6667, 0.3333, 0.0985], ["Ga", 0.8333, 0.6667, 0.0985], ["Ga", 0.8333, 0.1667, 0.0985], ["N", 0.1667, 0.6667, 0.1106], ["N", 0.3333, 1.0, 0.1106], ["N", 0.1667, 0.1667, 0.1106], ["N", 0.3333, 0.5, 0.1106], ["N", 0.5, 0.8333, 0.1106], ["N", 0.5, 0.3333, 0.1106], ["N", 0.6667, 0.6667, 0.1106], ["N", 0.8333, 1.0, 0.1106], ["N", 0.6667, 0.1667, 0.1106], ["N", 0.8333, 0.5, 0.1106], ["N", 0.0, 0.8333, 0.1106], ["N", 1.0, 0.3333, 0.1106], ["Ga", 0.1667, 0.6667, 0.1477], ["Ga", 0.3333, 1.0, 0.1477], ["Ga", 0.1667, 0.1667, 0.1477], ["Ga", 0.3333, 0.5, 0.1477], ["Ga", 0.5, 0.8333, 0.1477], ["Ga", 0.5, 0.3333, 0.1477], ["Ga", 0.6667, 0.6667, 0.1477], ["Ga", 0.8333, 1.0, 0.1477], ["Ga", 0.6667, 0.1667, 0.1477], ["Ga", 0.8333, 0.5, 0.1477], ["Ga", 0.0, 0.8333, 0.1477], ["Ga", 1.0, 0.3333, 0.1477], ["N", 0.0, 0.5, 0.1598], ["N", 0.1667, 0.8333, 0.1598], ["N", 0.0, 0.0, 0.1598], ["N", 0.1667, 0.3333, 0.1598], ["N", 0.3333, 0.6667, 0.1598], ["N", 0.3333, 0.1667, 0.1598], ["N", 0.5, 0.5, 0.1598], ["N", 0.6667, 0.8333, 0.1598], ["N", 0.5, 0.0, 0.1598], ["N", 0.6667, 0.3333, 0.1598], ["N", 0.8333, 0.6667, 0.1598], ["N", 0.8333, 0.1667, 0.1598], ["Ga", 0.0, 0.5, 0.1969], ["Ga", 0.1667, 0.8333, 0.1969], ["Ga", 0.0, 0.0, 0.1969], ["Ga", 0.1667, 0.3333, 0.1969], ["Ga", 0.3333, 0.6667, 0.1969], ["Ga", 0.3333, 0.1667, 0.1969], ["Ga", 0.5, 0.5, 0.1969], ["Ga", 0.6667, 0.8333, 0.1969], ["Ga", 0.5, 0.0, 0.1969], ["Ga", 0.6667, 0.3333, 0.1969], ["Ga", 0.8333, 0.6667, 0.1969], ["Ga", 0.8333, 0.1667, 0.1969], ["N", 0.1667, 0.6667, 0.2091], ["N", 0.3333, 1.0, 0.2091], ["N", 0.1667, 0.1667, 0.2091], ["N", 0.3333, 0.5, 0.2091], ["N", 0.5, 0.8333, 0.2091], ["N", 0.5, 0.3333, 0.2091], ["N", 0.6667, 0.6667, 0.2091], ["N", 0.8333, 1.0, 0.2091], ["N", 0.6667, 0.1667, 0.2091], ["N", 0.8333, 0.5, 0.2091], ["N", 0.0, 0.8333, 0.2091], ["N", 1.0, 0.3333, 0.2091], ["H", 0.3333, 1.0, 0.2284], ["H", 0.1667, 0.1667, 0.2284], ["H", 0.3333, 0.5, 0.2284], ["H", 0.5, 0.8333, 0.2284], ["H", 0.6667, 0.6667, 0.2284], ["H", 0.6667, 0.1667, 0.2284], ["H", 0.8333, 0.5, 0.2284], ["H", 0.0, 0.8333, 0.2284], ["H", 1.0, 0.3333, 0.2284], ["Pr", 0.9806, 0.8229, 0.8928], ["Pr", 0.2059, 0.3575, 0.8807], ["O", 0.7866, 0.6589, 0.5704], ["O", 0.5265, 0.9731, 0.7849], ["N", 0.4981, 0.0189, 0.9599], ["N", 0.7908, 0.0031, 0.7285], ["O", 0.1168, 0.7816, 0.966], ["O", 0.9903, 0.0248, 0.5678], ["Pr", 0.6678, 0.7534, 0.7127], ["Pr", 0.0013, 0.6859, 0.7156], ["N", 0.4579, 0.1664, 0.6888], ["Ba", 0.891, 0.1257, 0.6533], ["O", 0.838, 0.5986, 0.8605], ["Pr", 0.6065, 0.2395, 0.6509], ["N", 0.8728, 0.9114, 0.8617], ["N", 0.4651, 0.6322, 0.7363], ["Ba", 0.203, 0.1361, 0.7007], ["O", 0.5282, 0.3738, 0.756], ["O", 0.2939, 0.3279, 0.8053], ["Pr", 0.295, 0.8868, 0.6659], ["N", 0.8525, 0.4203, 0.9696], ["Pr", 0.7913, 0.0683, 0.8777], ["Pr", 0.8817, 0.7982, 0.8266], ["Pr", 0.2849, 0.1487, 0.8291], ["O", 0.0543, 0.7772, 0.676], ["O", 0.3576, 0.9933, 0.8557], ["N", 0.5376, 0.394, 0.6246], ["Ba", 0.6152, 0.6681, 0.8788], ["N", 0.2948, 0.1918, 0.9617], ["O", 0.1855, 0.4979, 0.8526], ["Ba", 0.2982, 0.7503, 0.8783], ["O", 0.1557, 0.2079, 0.7447], ["O", 0.1356, 0.2917, 0.6216], ["Pr", 0.5342, 0.0165, 0.8308], ["N", 0.781, 0.4623, 0.7953], ["O", 0.6993, 0.259, 0.7302], ["O", 0.4976, 0.1974, 0.8132], ["N", 0.0387, 0.6313, 0.9105], ["Pr", 0.7655, 0.5644, 0.9414], ["Pr", 0.5393, 0.8238, 0.6405], ["Ba", 0.3253, 0.7744, 0.7585], ["O", 0.7722, 0.6283, 0.7275], ["N", 0.7613, 0.9095, 0.62], ["Pr", 0.9981, 0.525, 0.6574], ["O", 0.6094, 0.3202, 0.5669], ["Ba", 0.9925, 0.8327, 0.5972], ["O", 0.3599, 0.8271, 0.705], ["O", 0.7009, 0.3657, 0.9151], ["O", 0.176, 0.0268, 0.91], ["O", 0.185, 0.8503, 0.5697], ["Ba", 0.4087, 0.0813, 0.5874], ["Pr", 0.0723, 0.9855, 0.7686], ["O", 0.2579, 0.5588, 0.7876], ["Pr", 0.5478, 0.4902, 0.5861], ["Pr", 0.7075, 0.6004, 0.7734], ["O", 0.8434, 0.318, 0.638], ["Ba", 0.838, 0.4012, 0.5918], ["N", 0.7263, 0.2285, 0.8548], ["Pr", 0.6602, 0.4148, 0.8335], ["N", 0.6145, 0.0297, 0.6644], ["O", 0.4858, 0.7852, 0.8463], ["Pr", 0.3478, 0.4314, 0.6418], ["O", 0.6171, 0.5991, 0.818], ["O", 0.5282, 0.9604, 0.5674], ["Ba", 0.9551, 0.2859, 0.7322], ["O", 0.1295, 0.8519, 0.7447], ["Pr", 0.8846, 0.4362, 0.8848], ["O", 0.2616, 0.6525, 0.6559], ["Pr", 0.6328, 0.2414, 0.7742], ["O", 0.8482, 0.1777, 0.5687], ["N", 0.3266, 0.3393, 0.5558], ["O", 0.4455, 0.61, 0.6095], ["Pr", 0.2788, 0.9898, 0.9459], ["O", 0.0716, 0.4816, 0.5674], ["Ba", 0.4675, 0.1797, 0.8902], ["O", 0.1092, 0.9533, 0.81], ["O", 0.8417, 0.2098, 0.7785], ["O", 0.1268, 0.3495, 0.964], ["O", 0.355, 0.5293, 0.9071], ["N", 0.8424, 0.848, 0.7823], ["Pr", 0.7062, 0.1818, 0.943], ["N", 0.6294, 0.9913, 0.911], ["Pr", 0.7327, 0.9392, 0.5797], ["Pr", 0.6069, 0.3804, 0.7118], ["Pr", 0.3314, 0.4061, 0.7631], ["O", 0.5665, 0.5349, 0.9652], ["O", 0.0724, 0.525, 0.7081], ["Pr", 0.1012, 0.5735, 0.9481], ["O", 0.761, 0.461, 0.6762], ["Pr", 0.3855, 0.5687, 0.8228], ["N", 0.8256, 0.0313, 0.7049], ["O", 0.3814, 0.9316, 0.6257], ["O", 0.5495, 0.6633, 0.6727], ["O", 0.9923, 0.6257, 0.6209], ["N", 0.7635, 0.0074, 0.9696], ["Pr", 0.3099, 0.5879, 0.698], ["O", 0.9786, 0.2603, 0.8999], ["N", 0.7858, 0.7535, 0.9193], ["O", 0.3908, 0.3314, 0.8626], ["Ba", 0.7467, 0.641, 0.6483], ["Pr", 0.3484, 0.429, 0.9478], ["Pr", 0.729, 0.9715, 0.772], ["O", 0.2472, 0.3599, 0.6825], ["Ba", 0.0074, 0.0982, 0.9404], ["O", 0.3446, 0.6546, 0.962], ["Pr", 0.0905, 0.2678, 0.5814], ["Ba", 0.9903, 0.406, 0.809], ["Pr", 0.5794, 0.8342, 0.9426], ["Pr", 0.5772, 0.0385, 0.7059], ["Ba", 0.2472, 0.6878, 0.597]]}, "structure_after_r2scan": {"lattice_angstrom": [[9.567, 5.524, 0.0], [-9.567, 5.524, 0.0], [0.0, 0.0, 52.754]], "sites_fractional": [["Ga", 0.0145, 0.4967, 0.5342], ["Ga", 0.1656, 0.8405, 0.5349], ["Ga", 0.99, 0.9984, 0.5329], ["Ga", 0.1849, 0.3337, 0.528], ["Ga", 0.335, 0.6723, 0.5243], ["Ga", 0.3313, 0.1858, 0.5311], ["Ga", 0.4828, 0.4836, 0.5289], ["Ga", 0.6543, 0.8141, 0.5351], ["Ga", 0.5048, 0.9989, 0.5339], ["Ga", 0.6569, 0.3279, 0.5329], ["Ga", 0.8235, 0.6552, 0.5352], ["Ga", 0.8364, 0.1698, 0.5322], ["N", 0.1661, 0.6726, 0.5205], ["N", 0.3364, 0.0098, 0.5228], ["N", 0.1567, 0.1554, 0.5175], ["N", 0.3335, 0.5075, 0.5162], ["N", 0.5006, 0.8373, 0.5183], ["N", 0.5014, 0.3318, 0.5167], ["N", 0.6588, 0.6513, 0.52], ["N", 0.8247, 0.996, 0.5203], ["N", 0.6678, 0.1672, 0.5205], ["N", 0.8384, 0.4934, 0.5228], ["N", 0.9918, 0.8284, 0.5222], ["N", 0.0097, 0.3316, 0.5199], ["Ga", 0.1643, 0.6675, 0.4825], ["Ga", 0.3345, 0.0019, 0.4842], ["Ga", 0.1648, 0.1636, 0.4815], ["Ga", 0.3339, 0.5006, 0.4799], ["Ga", 0.5029, 0.8365, 0.4818], ["Ga", 0.5009, 0.3328, 0.4811], ["Ga", 0.6668, 0.6656, 0.4831], ["Ga", 0.8321, 0.9996, 0.4835], ["Ga", 0.6665, 0.1665, 0.4834], ["Ga", 0.8338, 0.4994, 0.4844], ["Ga", 0.9981, 0.8327, 0.4841], ["Ga", 0.0002, 0.3327, 0.4828], ["N", 0.0, 0.5, 0.4705], ["N", 0.1667, 0.8333, 0.4705], ["N", 0.0, 0.0, 0.4705], ["N", 0.1667, 0.3333, 0.4705], ["N", 0.3333, 0.6667, 0.4705], ["N", 0.3333, 0.1667, 0.4705], ["N", 0.5, 0.5, 0.4705], ["N", 0.6667, 0.8333, 0.4705], ["N", 0.5, 0.0, 0.4705], ["N", 0.6667, 0.3333, 0.4705], ["N", 0.8333, 0.6667, 0.4705], ["N", 0.8333, 0.1667, 0.4705], ["Ga", 0.0, 0.5, 0.4334], ["Ga", 0.1667, 0.8333, 0.4334], ["Ga", 0.0, 0.0, 0.4334], ["Ga", 0.1667, 0.3333, 0.4334], ["Ga", 0.3333, 0.6667, 0.4334], ["Ga", 0.3333, 0.1667, 0.4334], ["Ga", 0.5, 0.5, 0.4334], ["Ga", 0.6667, 0.8333, 0.4334], ["Ga", 0.5, 0.0, 0.4334], ["Ga", 0.6667, 0.3333, 0.4334], ["Ga", 0.8333, 0.6667, 0.4334], ["Ga", 0.8333, 0.1667, 0.4334], ["N", 0.1667, 0.6667, 0.4213], ["N", 0.3333, 1.0, 0.4213], ["N", 0.1667, 0.1667, 0.4213], ["N", 0.3333, 0.5, 0.4213], ["N", 0.5, 0.8333, 0.4213], ["N", 0.5, 0.3333, 0.4213], ["N", 0.6667, 0.6667, 0.4213], ["N", 0.8333, 1.0, 0.4213], ["N", 0.6667, 0.1667, 0.4213], ["N", 0.8333, 0.5, 0.4213], ["N", 0.0, 0.8333, 0.4213], ["N", 1.0, 0.3333, 0.4213], ["Ga", 0.1667, 0.6667, 0.3842], ["Ga", 0.3333, 1.0, 0.3842], ["Ga", 0.1667, 0.1667, 0.3842], ["Ga", 0.3333, 0.5, 0.3842], ["Ga", 0.5, 0.8333, 0.3842], ["Ga", 0.5, 0.3333, 0.3842], ["Ga", 0.6667, 0.6667, 0.3842], ["Ga", 0.8333, 1.0, 0.3842], ["Ga", 0.6667, 0.1667, 0.3842], ["Ga", 0.8333, 0.5, 0.3842], ["Ga", 0.0, 0.8333, 0.3842], ["Ga", 1.0, 0.3333, 0.3842], ["N", 0.0, 0.5, 0.372], ["N", 0.1667, 0.8333, 0.372], ["N", 0.0, 0.0, 0.372], ["N", 0.1667, 0.3333, 0.372], ["N", 0.3333, 0.6667, 0.372], ["N", 0.3333, 0.1667, 0.372], ["N", 0.5, 0.5, 0.372], ["N", 0.6667, 0.8333, 0.372], ["N", 0.5, 0.0, 0.372], ["N", 0.6667, 0.3333, 0.372], ["N", 0.8333, 0.6667, 0.372], ["N", 0.8333, 0.1667, 0.372], ["Ga", 0.0, 0.5, 0.3349], ["Ga", 0.1667, 0.8333, 0.3349], ["Ga", 0.0, 0.0, 0.3349], ["Ga", 0.1667, 0.3333, 0.3349], ["Ga", 0.3333, 0.6667, 0.3349], ["Ga", 0.3333, 0.1667, 0.3349], ["Ga", 0.5, 0.5, 0.3349], ["Ga", 0.6667, 0.8333, 0.3349], ["Ga", 0.5, 0.0, 0.3349], ["Ga", 0.6667, 0.3333, 0.3349], ["Ga", 0.8333, 0.6667, 0.3349], ["Ga", 0.8333, 0.1667, 0.3349], ["N", 0.1667, 0.6667, 0.3228], ["N", 0.3333, 1.0, 0.3228], ["N", 0.1667, 0.1667, 0.3228], ["N", 0.3333, 0.5, 0.3228], ["N", 0.5, 0.8333, 0.3228], ["N", 0.5, 0.3333, 0.3228], ["N", 0.6667, 0.6667, 0.3228], ["N", 0.8333, 1.0, 0.3228], ["N", 0.6667, 0.1667, 0.3228], ["N", 0.8333, 0.5, 0.3228], ["N", 0.0, 0.8333, 0.3228], ["N", 1.0, 0.3333, 0.3228], ["H", 0.3333, 1.0, 0.3035], ["H", 0.1667, 0.1667, 0.3035], ["H", 0.3333, 0.5, 0.3035], ["H", 0.5, 0.8333, 0.3035], ["H", 0.6667, 0.6667, 0.3035], ["H", 0.6667, 0.1667, 0.3035], ["H", 0.8333, 0.5, 0.3035], ["H", 0.0, 0.8333, 0.3035], ["H", 1.0, 0.3333, 0.3035], ["Ga", 0.9725, 0.482, 0.9997], ["Ga", 0.163, 0.8242, 0.0002], ["Ga", 0.0054, 0.0036, 0.0093], ["Ga", 0.1571, 0.3383, 0.9991], ["Ga", 0.3418, 0.6695, 0.997], ["Ga", 0.3295, 0.1785, 0.9961], ["Ga", 0.5164, 0.5101, 1.0], ["Ga", 0.6816, 0.8594, 0.9995], ["Ga", 0.4978, 0.0118, 0.9958], ["Ga", 0.6805, 0.3404, 0.0009], ["Ga", 0.8347, 0.6719, 0.9984], ["Ga", 0.8262, 0.1488, 0.9993], ["N", 0.1624, 0.6533, 0.01], ["N", 0.3267, 0.0028, 0.0102], ["N", 0.1673, 0.1771, 0.0127], ["N", 0.3378, 0.5001, 0.0101], ["N", 0.5013, 0.8421, 0.01], ["N", 0.5046, 0.3355, 0.0107], ["N", 0.6707, 0.6829, 0.0118], ["N", 0.8412, 0.0027, 0.0166], ["N", 0.6679, 0.1666, 0.0117], ["N", 0.8302, 0.5077, 0.0151], ["N", 0.0033, 0.8346, 0.0128], ["N", 0.988, 0.3248, 0.0122], ["Ga", 0.1661, 0.6633, 0.048], ["Ga", 0.3332, 0.001, 0.0476], ["Ga", 0.1705, 0.1715, 0.0499], ["Ga", 0.3342, 0.5006, 0.0481], ["Ga", 0.4995, 0.8347, 0.0478], ["Ga", 0.5015, 0.3333, 0.0483], ["Ga", 0.668, 0.6695, 0.0487], ["Ga", 0.8317, 0.0002, 0.0519], ["Ga", 0.6665, 0.1663, 0.0487], ["Ga", 0.8329, 0.5008, 0.0505], ["Ga", 0.9997, 0.8297, 0.0501], ["Ga", 0.9979, 0.3315, 0.0489], ["N", 0.0, 0.5, 0.0614], ["N", 0.1667, 0.8333, 0.0614], ["N", 0.0, 0.0, 0.0614], ["N", 0.1667, 0.3333, 0.0614], ["N", 0.3333, 0.6667, 0.0614], ["N", 0.3333, 0.1667, 0.0614], ["N", 0.5, 0.5, 0.0614], ["N", 0.6667, 0.8333, 0.0614], ["N", 0.5, 0.0, 0.0614], ["N", 0.6667, 0.3333, 0.0614], ["N", 0.8333, 0.6667, 0.0614], ["N", 0.8333, 0.1667, 0.0614], ["Ga", 0.0, 0.5, 0.0985], ["Ga", 0.1667, 0.8333, 0.0985], ["Ga", 0.0, 0.0, 0.0985], ["Ga", 0.1667, 0.3333, 0.0985], ["Ga", 0.3333, 0.6667, 0.0985], ["Ga", 0.3333, 0.1667, 0.0985], ["Ga", 0.5, 0.5, 0.0985], ["Ga", 0.6667, 0.8333, 0.0985], ["Ga", 0.5, 0.0, 0.0985], ["Ga", 0.6667, 0.3333, 0.0985], ["Ga", 0.8333, 0.6667, 0.0985], ["Ga", 0.8333, 0.1667, 0.0985], ["N", 0.1667, 0.6667, 0.1106], ["N", 0.3333, 1.0, 0.1106], ["N", 0.1667, 0.1667, 0.1106], ["N", 0.3333, 0.5, 0.1106], ["N", 0.5, 0.8333, 0.1106], ["N", 0.5, 0.3333, 0.1106], ["N", 0.6667, 0.6667, 0.1106], ["N", 0.8333, 1.0, 0.1106], ["N", 0.6667, 0.1667, 0.1106], ["N", 0.8333, 0.5, 0.1106], ["N", 0.0, 0.8333, 0.1106], ["N", 1.0, 0.3333, 0.1106], ["Ga", 0.1667, 0.6667, 0.1477], ["Ga", 0.3333, 1.0, 0.1477], ["Ga", 0.1667, 0.1667, 0.1477], ["Ga", 0.3333, 0.5, 0.1477], ["Ga", 0.5, 0.8333, 0.1477], ["Ga", 0.5, 0.3333, 0.1477], ["Ga", 0.6667, 0.6667, 0.1477], ["Ga", 0.8333, 1.0, 0.1477], ["Ga", 0.6667, 0.1667, 0.1477], ["Ga", 0.8333, 0.5, 0.1477], ["Ga", 0.0, 0.8333, 0.1477], ["Ga", 1.0, 0.3333, 0.1477], ["N", 0.0, 0.5, 0.1598], ["N", 0.1667, 0.8333, 0.1598], ["N", 0.0, 0.0, 0.1598], ["N", 0.1667, 0.3333, 0.1598], ["N", 0.3333, 0.6667, 0.1598], ["N", 0.3333, 0.1667, 0.1598], ["N", 0.5, 0.5, 0.1598], ["N", 0.6667, 0.8333, 0.1598], ["N", 0.5, 0.0, 0.1598], ["N", 0.6667, 0.3333, 0.1598], ["N", 0.8333, 0.6667, 0.1598], ["N", 0.8333, 0.1667, 0.1598], ["Ga", 0.0, 0.5, 0.1969], ["Ga", 0.1667, 0.8333, 0.1969], ["Ga", 0.0, 0.0, 0.1969], ["Ga", 0.1667, 0.3333, 0.1969], ["Ga", 0.3333, 0.6667, 0.1969], ["Ga", 0.3333, 0.1667, 0.1969], ["Ga", 0.5, 0.5, 0.1969], ["Ga", 0.6667, 0.8333, 0.1969], ["Ga", 0.5, 0.0, 0.1969], ["Ga", 0.6667, 0.3333, 0.1969], ["Ga", 0.8333, 0.6667, 0.1969], ["Ga", 0.8333, 0.1667, 0.1969], ["N", 0.1667, 0.6667, 0.2091], ["N", 0.3333, 1.0, 0.2091], ["N", 0.1667, 0.1667, 0.2091], ["N", 0.3333, 0.5, 0.2091], ["N", 0.5, 0.8333, 0.2091], ["N", 0.5, 0.3333, 0.2091], ["N", 0.6667, 0.6667, 0.2091], ["N", 0.8333, 1.0, 0.2091], ["N", 0.6667, 0.1667, 0.2091], ["N", 0.8333, 0.5, 0.2091], ["N", 0.0, 0.8333, 0.2091], ["N", 1.0, 0.3333, 0.2091], ["H", 0.3333, 1.0, 0.2284], ["H", 0.1667, 0.1667, 0.2284], ["H", 0.3333, 0.5, 0.2284], ["H", 0.5, 0.8333, 0.2284], ["H", 0.6667, 0.6667, 0.2284], ["H", 0.6667, 0.1667, 0.2284], ["H", 0.8333, 0.5, 0.2284], ["H", 0.0, 0.8333, 0.2284], ["H", 1.0, 0.3333, 0.2284], ["Pr", 0.9814, 0.8163, 0.8944], ["Pr", 0.2156, 0.3426, 0.8796], ["O", 0.7905, 0.6296, 0.5701], ["O", 0.5438, 0.963, 0.7842], ["N", 0.5038, 0.0572, 0.9612], ["N", 0.7579, 0.9683, 0.7261], ["O", 0.1372, 0.7912, 0.9656], ["O", 0.9888, 0.0337, 0.5677], ["Pr", 0.6381, 0.7149, 0.7122], ["Pr", 0.0007, 0.6806, 0.7152], ["N", 0.4506, 0.1524, 0.688], ["Ba", 0.877, 0.0921, 0.6524], ["O", 0.8357, 0.5826, 0.8593], ["Pr", 0.5965, 0.2184, 0.6501], ["N", 0.8727, 0.897, 0.8617], ["N", 0.429, 0.5852, 0.7327], ["Ba", 0.1919, 0.1131, 0.6989], ["O", 0.5318, 0.3556, 0.7557], ["O", 0.3004, 0.3068, 0.8044], ["Pr", 0.2723, 0.8627, 0.6646], ["N", 0.8707, 0.427, 0.9668], ["Pr", 0.8095, 0.0696, 0.8774], ["Pr", 0.886, 0.7815, 0.827], ["Pr", 0.297, 0.1302, 0.8291], ["O", 0.0592, 0.8235, 0.6809], ["O", 0.3701, 0.9841, 0.8553], ["N", 0.524, 0.3728, 0.6238], ["Ba", 0.6228, 0.6616, 0.876], ["N", 0.2803, 0.192, 0.962], ["O", 0.2005, 0.4809, 0.8502], ["Ba", 0.2979, 0.7314, 0.8759], ["O", 0.1459, 0.1706, 0.7446], ["O", 0.1253, 0.2359, 0.621], ["Pr", 0.5473, 0.0036, 0.8305], ["N", 0.7908, 0.4432, 0.7939], ["O", 0.6936, 0.2289, 0.729], ["O", 0.5042, 0.1774, 0.8115], ["N", 0.0486, 0.6318, 0.9078], ["Pr", 0.7529, 0.55, 0.942], ["Pr", 0.521, 0.792, 0.6413], ["Ba", 0.3284, 0.7495, 0.7588], ["O", 0.7647, 0.6093, 0.7254], ["N", 0.7354, 0.864, 0.6207], ["Pr", 0.9767, 0.4858, 0.6569], ["O", 0.5983, 0.3155, 0.566], ["Ba", 0.9721, 0.8306, 0.5965], ["O", 0.3395, 0.8032, 0.7041], ["O", 0.7004, 0.3544, 0.9133], ["O", 0.1771, 0.0257, 0.9084], ["O", 0.1739, 0.8493, 0.5695], ["Ba", 0.3898, 0.0877, 0.5883], ["Pr", 0.0821, 0.9602, 0.7705], ["O", 0.2653, 0.5366, 0.7864], ["Pr", 0.5403, 0.4906, 0.5865], ["Pr", 0.7161, 0.5809, 0.7731], ["O", 0.8362, 0.2881, 0.6349], ["Ba", 0.8297, 0.4093, 0.5907], ["N", 0.7431, 0.2177, 0.8512], ["Pr", 0.6669, 0.3946, 0.8316], ["N", 0.5996, 0.004, 0.6635], ["O", 0.4901, 0.7676, 0.8445], ["Pr", 0.331, 0.3978, 0.6411], ["O", 0.6263, 0.5797, 0.8161], ["O", 0.5188, 0.9733, 0.5684], ["Ba", 0.9463, 0.256, 0.7273], ["O", 0.1212, 0.805, 0.7492], ["Pr", 0.8831, 0.4328, 0.885], ["O", 0.2374, 0.6381, 0.654], ["Pr", 0.6422, 0.2242, 0.7735], ["O", 0.8542, 0.1963, 0.5677], ["N", 0.3245, 0.3365, 0.5559], ["O", 0.3968, 0.5653, 0.6094], ["Pr", 0.2823, 0.9997, 0.946], ["O", 0.0743, 0.488, 0.5673], ["Ba", 0.4646, 0.1619, 0.8909], ["O", 0.1144, 0.931, 0.8121], ["O", 0.857, 0.2018, 0.7751], ["O", 0.1281, 0.3598, 0.9643], ["O", 0.3634, 0.5157, 0.9052], ["N", 0.8501, 0.8337, 0.7816], ["Pr", 0.7119, 0.1775, 0.9427], ["N", 0.6495, 0.9905, 0.9107], ["Pr", 0.7213, 0.9673, 0.5827], ["Pr", 0.6096, 0.358, 0.712], ["Pr", 0.3255, 0.3747, 0.7618], ["O", 0.5593, 0.5273, 0.9648], ["O", 0.0461, 0.5043, 0.7039], ["Pr", 0.1071, 0.5817, 0.9478], ["O", 0.7521, 0.4331, 0.6742], ["Pr", 0.3894, 0.5443, 0.8213], ["N", 0.7971, 0.9876, 0.7032], ["O", 0.3671, 0.9297, 0.6246], ["O", 0.5153, 0.6301, 0.6719], ["O", 0.9571, 0.6182, 0.6259], ["N", 0.7653, 0.0064, 0.9694], ["Pr", 0.2847, 0.562, 0.6956], ["O", 0.9941, 0.2516, 0.8989], ["N", 0.7821, 0.7484, 0.9203], ["O", 0.3949, 0.3079, 0.8614], ["Ba", 0.7484, 0.6312, 0.6489], ["Pr", 0.3458, 0.4347, 0.9472], ["Pr", 0.7427, 0.9644, 0.7708], ["O", 0.1982, 0.3279, 0.6804], ["Ba", 0.0156, 0.1077, 0.9401], ["O", 0.3575, 0.658, 0.9612], ["Pr", 0.0927, 0.2715, 0.5815], ["Ba", 0.9978, 0.3847, 0.8079], ["Pr", 0.6192, 0.8246, 0.9401], ["Pr", 0.551, 0.013, 0.7047], ["Ba", 0.2446, 0.6933, 0.597]]}, "definitions": "The barrier for holes is the channel's valence edge less the insulator's, and that for electrons is the insulator's conduction edge less the channel's. By our own rule, the glass's valence edge passes over one filled level for every 20 anions, which in oxides usually puts it 0.2 to 0.7 eV under the highest, and with nitrogen can put it further. Its conduction edge passes over up to as many empty levels that are spread over fewer than ten atoms.", "run_times": ["r²SCAN and HSE06 on the channel's crystal in our DFT code (4 atoms): 11 s on 16 vCPUs (Intel Xeon).", "melt, quench and vibrations of the glass with PET-MAD, 6 runs (87 atoms): 2,075 to 2,627 s each on 4 vCPUs (AMD EPYC).", "r²SCAN relaxation of the glass in our DFT code, 6 runs (87 atoms): 172 to 889 s each on 16 vCPUs (AMD EPYC).", "levels of the glass in our DFT code, once with HSE06 and twice with dielectric-dependent PBE0, 6 runs (87 atoms): 322 to 869 s each on 16 vCPUs (AMD EPYC, Intel Xeon).", "melt and quench of the insulator on the channel with PET-MAD, 10 runs (278 atoms): 1,157 to 2,460 s each on 16 vCPUs (AMD EPYC).", "r²SCAN relaxation of the stack in our DFT code, 10 runs (368 atoms): 766 to 3,175 s each on 16 vCPUs (AMD EPYC, Intel Xeon)."]}